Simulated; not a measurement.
{"property": "how strain changes a point defect's energies", "host": "zinc-blende CdTe", "formula": "CdTe", "defect": "Cd on a site of Te", "symbol": "Cd_Te", "method": "Plane-wave PAW DFT, in a supercell of 256 sites with one k-point away from Γ, Gaussian smearing of 0.01 eV and no symmetry, at 0 K and without vibrations, dispersion or spin–orbit coupling. Each charge starts from its own lowest site, structure and spin, which a search of many sites, rebonded shapes and random moves had found in r²SCAN and HSE06, without strain. Other low shapes or spins were tried again here, and any that came lower was taken. HSE06 relaxed the atoms to 0.005 eV/Å without strain, and to 0.01 at each strain of the series. DD-r²SCAN and r²SCAN each moved the atoms again, without strain. Each method has its own lattice and elastic constants, and its cutoff's middle is 390 eV in HSE06, 450 eV in DD-r²SCAN and 450 eV in r²SCAN. DD-r²SCAN is a dielectric-dependent global hybrid on r²SCAN, whose 13.3% of exact exchange is the inverse of r²SCAN's optical permittivity. Each relaxed cell was searched for lower electronic states, with an open shell's net spin held. A strained one starts from the unstrained structure and magnetic order, so another form may come lower under strain. Dipoles come from the stress less the perfect supercell's, averaged over the defect's own symmetry. Charged formation energies have Kumagai and Oba's correction, with r²SCAN's static permittivity and its slope in the strain. Their dipoles take the band edge's own slope, in place of the program's estimated offset.", "known_error": "Against measurements, and as a share of their mean size, HSE06 missed the volumes of 12 dopants in Si, Ge, GaAs and diamond by 20% on average, the pressure shifts of 16 levels in Si, Ge, GaAs and InP by 19%, and the traceless dipoles of 6 defects in Si and diamond by 26%, with every clear sign right. Most of those levels' shifts are largely the band's own. No other host was checked, and so no oxide or nitride.", "definitions": "Strain and stress are positive in tension. The conventional cell's a lies along x and its b in the plane of x and y, and tensors are listed as xx, yy, zz, yz, xz and xy. The elastic dipole is minus the formation energy's slope in the strain, with the atoms' chemical potentials fixed. The relaxation volume is that energy's slope in the pressure, where 1 Å³ is 6.24 meV/GPa. It's the crystal's change of volume at a fixed number of sites. An atom's listed neighbours are only its nearest, and may leave out bonds that are over about a tenth longer. A charged defect's values depend on where its electrons go, and have the Fermi level tied to the valence band's top unless they name the conduction band. Where a strain splits either edge, dipoles and slopes take its mean, while the series takes the highest valence state and the lowest conduction one. Under biaxial strain the crystal is a film on the named plane with a free face, and under uniaxial stress a bar along the named direction with free sides, both by linear elasticity. Slopes are for the printed orientation under each equivalent plane or direction. The series takes at each sign the one that lowers the energy most, as if the defect could turn. Each charge is oriented and turned by itself, so the difference of two charges' printed slopes needn't be a level's.", "notes": ["At a biaxial strain of -2% in HSE06, the charge 0 may have changed its form, as an atom moved 0.53 Å."], "host_crystal": {"space_group": "F-43m", "a_b_c_Å": {"HSE06": [6.564, 6.564, 6.564], "DD-r²SCAN": [6.542, 6.542, 6.542], "r²SCAN": [6.557, 6.557, 6.557]}, "volume_per_atom_Å3": {"HSE06": 35.35, "DD-r²SCAN": 34.99, "r²SCAN": 35.25}, "bulk_modulus_GPa": {"HSE06": 40, "DD-r²SCAN": 42, "r²SCAN": 40}, "elastic_constants_in_HSE06_GPa": {"C11": 52, "C12": 33, "C44": 20}, "band_gap_eV": {"HSE06": 1.5, "DD-r²SCAN": 1.83, "r²SCAN": 1.17}, "gap_under_pressure_meV_per_GPa": {"HSE06": 86.0, "DD-r²SCAN": 83.7, "r²SCAN": 79.7}, "dipole_to_add_per_unit_charge_for_the_conduction_band_in_HSE06_eV": [3.4, 3.4, 3.4, 0.0, 0.0, 0.0]}, "states": [{"charge": 2, "net_spin_μB": 0, "structure_in_HSE06": {"point_group_within_0.04_Å": "-43m", "in_words": "One Cd has 4 Cd at 3.42 to 3.43 Å, and lies on a site of Te, which in the perfect crystal has 4 neighbours at a mean 2.84 Å. The host's other largest moves are Cd by 0.58 Å, Cd by 0.58 Å, Cd by 0.58 Å and Cd by 0.58 Å.", "nearest_atoms_Å": ["Cd 0.00 0.00 0.00", "Cd -1.98 1.98 -1.98", "Cd -1.98 -1.98 1.98", "Cd 1.98 1.98 1.98", "Cd 1.98 -1.98 -1.98"]}, "Bader_charges_and_volumes_in_HSE06": "Cd +0.12 e and 46.8 Å³; the perfect host's Cd +0.63 e and 24.9 Å³; the perfect host's Te -0.63 e and 45.7 Å³", "elastic_dipole_eV": {"HSE06": [8.1, 8.1, 8.1, 0.0, 0.0, 0.0], "DD-r²SCAN": [7.6, 7.6, 7.6, 0.0, 0.0, 0.0], "r²SCAN": [6.9, 6.9, 6.9, 0.0, 0.0, 0.0]}, "relaxation_volume_Å3": {"HSE06": 32.7, "DD-r²SCAN": 29.3, "r²SCAN": 27.4}, "relaxation_volume_with_the_Fermi_level_at_the_conduction_band_Å3": {"HSE06": 60.2, "DD-r²SCAN": 56.1, "r²SCAN": 52.9}, "slopes_of_the_formation_energy": {"meV_per_%_of_biaxial_strain": {"(0 0 1), (0 1 0), (1 0 0)": {"HSE06": -57, "DD-r²SCAN": -51, "r²SCAN": -45}}, "meV_per_%_of_strain_under_uniaxial_stress": {"[1 1 0], [1 -1 0], [1 0 -1], [0 1 1], [0 1 -1], [1 0 1]": {"HSE06": -28, "DD-r²SCAN": -25, "r²SCAN": -23}}}}, {"charge": 1, "net_spin_μB": 1, "structure_in_HSE06": {"point_group_within_0.04_Å": "mm2", "in_words": "One Cd has 2 Cd at 2.83 Å, and lies 0.35 Å from a site of Te, which in the perfect crystal has 4 neighbours at a mean 2.84 Å. The host's other largest moves are Cd by 0.57 Å and Cd by 0.57 Å. The largest moments, in μB, are 0.25 on Cd, 0.19 on Cd and 0.19 on Cd.", "nearest_atoms_Å": ["Cd 0.00 0.00 0.00", "Cd 1.23 -1.80 -1.80", "Cd 1.23 1.80 1.80", "Cd -2.30 1.98 -1.99", "Cd -2.30 -1.98 1.98"]}, "Bader_charges_and_volumes_in_HSE06": "Cd +0.03 e and 42.8 Å³", "elastic_dipole_eV": {"HSE06": [4.6, 5.9, 5.9, 1.8, 0.0, 0.0], "DD-r²SCAN": [3.7, 5.2, 5.2, 2.1, 0.0, 0.0], "r²SCAN": [3.1, 4.5, 4.5, 2.1, 0.0, 0.0]}, "relaxation_volume_Å3": {"HSE06": 22.2, "DD-r²SCAN": 18.0, "r²SCAN": 16.0}, "relaxation_volume_with_the_Fermi_level_at_the_conduction_band_Å3": {"HSE06": 36.0, "DD-r²SCAN": 31.4, "r²SCAN": 28.7}, "slopes_of_the_formation_energy": {"meV_per_%_of_biaxial_strain": {"(0 0 1), (0 1 0)": {"HSE06": -29, "DD-r²SCAN": -20, "r²SCAN": -15}, "(1 0 0)": {"HSE06": -59, "DD-r²SCAN": -54, "r²SCAN": -49}}, "meV_per_%_of_strain_under_uniaxial_stress": {"[1 1 0], [1 -1 0], [1 0 -1], [1 0 1]": {"HSE06": -14, "DD-r²SCAN": -10, "r²SCAN": -8}, "[0 1 1]": {"HSE06": -47, "DD-r²SCAN": -48, "r²SCAN": -45}, "[0 1 -1]": {"HSE06": -11, "DD-r²SCAN": -6, "r²SCAN": -4}}}}, {"charge": 0, "net_spin_μB": 0, "structure_in_HSE06": {"point_group_within_0.04_Å": "m", "in_words": "One Cd has 4 Cd at 2.87 to 2.92 Å, and lies 0.33 Å from a site of Te, which in the perfect crystal has 4 neighbours at a mean 2.84 Å. The host's other largest moves are Cd by 1.13 Å, Cd by 0.78 Å, Te by 0.45 Å and Cd by 0.44 Å.", "nearest_atoms_Å": ["Cd 0.00 0.00 0.00", "Cd 1.58 -1.65 -1.75", "Cd -1.65 1.58 -1.75", "Cd -0.97 -0.97 2.54", "Cd 1.16 1.16 2.42", "Te 2.96 2.96 0.50"]}, "Bader_charges_and_volumes_in_HSE06": "Cd +0.05 e and 35.1 Å³", "elastic_dipole_eV": {"HSE06": [-4.0, -4.0, 3.0, 0.5, 0.5, -1.2], "DD-r²SCAN": [-5.8, -5.8, 2.1, 0.0, 0.0, -1.0], "r²SCAN": [-5.6, -5.6, 1.6, 0.0, 0.0, -1.1]}, "relaxation_volume_Å3": {"HSE06": -6.8, "DD-r²SCAN": -12.3, "r²SCAN": -12.8}, "slopes_of_the_formation_energy": {"meV_per_%_of_biaxial_strain": {"(0 0 1)": {"HSE06": 119, "DD-r²SCAN": 145, "r²SCAN": 134}, "(0 1 0), (1 0 0)": {"HSE06": -42, "DD-r²SCAN": -40, "r²SCAN": -36}}, "meV_per_%_of_strain_under_uniaxial_stress": {"[1 1 0]": {"HSE06": 71, "DD-r²SCAN": 82, "r²SCAN": 79}, "[1 -1 0]": {"HSE06": 47, "DD-r²SCAN": 62, "r²SCAN": 56}, "[1 0 -1], [0 1 -1]": {"HSE06": -16, "DD-r²SCAN": -20, "r²SCAN": -18}, "[0 1 1], [1 0 1]": {"HSE06": -26, "DD-r²SCAN": -20, "r²SCAN": -18}}}}], "levels": [{"transition": "(+2/+1)", "above_the_valence_band_eV": {"HSE06": 1.18, "DD-r²SCAN": 1.18, "r²SCAN": 0.82}, "growth_of_its_distance_from_the_valence_band_meV_per_GPa": {"HSE06": -65, "DD-r²SCAN": -70, "r²SCAN": -71}, "growth_of_its_distance_from_the_conduction_band_meV_per_GPa": {"HSE06": 151, "DD-r²SCAN": 154, "r²SCAN": 151}}, {"transition": "(+1/0)", "above_the_valence_band_eV": {"HSE06": 1.18, "DD-r²SCAN": 1.15, "r²SCAN": 0.73}, "growth_of_its_distance_from_the_valence_band_meV_per_GPa": {"HSE06": -181, "DD-r²SCAN": -189, "r²SCAN": -179}, "growth_of_its_distance_from_the_conduction_band_meV_per_GPa": {"HSE06": 267, "DD-r²SCAN": 273, "r²SCAN": 259}}], "agreement_of_the_methods": "Each of the defect's volumes and slopes has 3 methods. Of the 22 that aren't close to zero, they agree on every sign, and their range is a median 18% of the largest size. They agree on the order of the charges' volumes.", "series_in_HSE06": {"hydrostatic_pressure": {"volume_change_%": [-1.5, 0.0, 1.5], "pressure_GPa": [0.61, 0.0, -0.57], "band_gap_eV": [1.552, 1.501, 1.45], "charge_+2": {"change_in_formation_energy_meV": [119, 0, -122], "the_same_at_the_conduction_band_meV": [222, 0, -224], "mean_distance_from_Cd_to_its_4_nearest_Cd_Å": [3.38, 3.426, 3.471]}, "charge_+1": {"change_in_formation_energy_meV": [78, 0, -86], "the_same_at_the_conduction_band_meV": [130, 0, -137], "mean_distance_from_Cd_to_its_2_nearest_Cd_Å": [2.822, 2.826, 2.828]}, "charge_0": {"change_in_formation_energy_meV": [-36, 0, 15], "mean_distance_from_Cd_to_its_4_nearest_Cd_Å": [2.85, 2.889, 2.928]}, "(+2/+1)_above_the_valence_band_eV": [1.136, 1.177, 1.213], "(+1/0)_above_the_valence_band_eV": [1.062, 1.177, 1.277], "notes": ["At -1.5%, the two levels of the charge +1 are in reverse order, so it isn't stable at any Fermi level there."]}, "biaxial_strain_on_(0 0 1)_unless_another_is_named": {"strain_%": [-2.0, -1.0, 0.0, 1.0, 2.0], "stress_GPa": [-0.88, -0.43, 0.0, 0.41, 0.79], "volume_change_per_unit_strain": 0.7, "band_gap_eV": [1.487, 1.497, 1.501, 1.427, 1.356], "rise_of_the_valence_top_beyond_its_mean_slope_meV": [56, 27, 0, 48, 92], "what_spin–orbit_coupling_would_add_to_that_rise_meV": [2, 1, 0, -23, -43], "charge_+2": {"change_in_formation_energy_meV": [205, 105, 0, 36, 54], "the_same_at_the_conduction_band_meV": [178, 98, 0, -111, -235], "mean_distance_from_Cd_to_its_4_nearest_Cd_Å": [3.385, 3.405, 3.426, 3.447, 3.469]}, "charge_+1": {"plane": ["(0 0 1)", "(0 0 1)", null, "(1 0 0)", "(1 0 0)"], "change_in_formation_energy_meV": [75, 47, 0, -13, -35], "the_same_at_the_conduction_band_meV": [61, 43, 0, -86, -179], "mean_distance_from_Cd_to_its_2_nearest_Cd_Å": [2.838, 2.826, 2.826, 2.829, 2.834]}, "charge_0": {"plane": ["(0 0 1)", "(0 0 1)", null, "(0 1 0)", "(0 1 0)"], "change_in_formation_energy_meV": [-320, -140, 0, -44, -90], "mean_distance_from_Cd_to_its_4_nearest_Cd_Å": [2.801, 2.84, 2.889, 2.892, 2.897]}, "(+2/+1)_above_the_valence_band_eV": [1.046, 1.119, 1.177, 1.128, 1.088], "(+1/0)_above_the_valence_band_eV": [0.782, 0.99, 1.177, 1.146, 1.121], "notes": ["At -2% and -1%, the two levels of the charge +1 are in reverse order, so it isn't stable at any Fermi level there."]}, "uniaxial_stress_along_[1 1 0]_unless_another_is_named": {"strain_%": [-1.0, 0.0, 1.0], "stress_GPa": [-0.42, 0.0, 0.41], "volume_change_per_unit_strain": 0.35, "band_gap_eV": [1.472, 1.501, 1.464], "rise_of_the_valence_top_beyond_its_mean_slope_meV": [40, 0, 24], "what_spin–orbit_coupling_would_add_to_that_rise_meV": [-18, 0, -5], "charge_+2": {"change_in_formation_energy_meV": [105, 0, 17], "the_same_at_the_conduction_band_meV": [48, 0, -56], "mean_distance_from_Cd_to_its_4_nearest_Cd_Å": [3.416, 3.426, 3.437]}, "charge_+1": {"direction": ["[0 1 -1]", null, "[0 1 1]"], "change_in_formation_energy_meV": [47, 0, -23], "the_same_at_the_conduction_band_meV": [19, 0, -60], "mean_distance_from_Cd_to_its_2_nearest_Cd_Å": [2.825, 2.826, 2.83]}, "charge_0": {"direction": ["[1 1 0]", null, "[0 1 1]"], "change_in_formation_energy_meV": [-78, 0, -31], "mean_distance_from_Cd_to_its_4_nearest_Cd_Å": [2.879, 2.889, 2.895]}, "(+2/+1)_above_the_valence_band_eV": [1.119, 1.177, 1.137], "(+1/0)_above_the_valence_band_eV": [1.051, 1.177, 1.169], "notes": ["At -1%, the two levels of the charge +1 are in reverse order, so it isn't stable at any Fermi level there."]}}, "run_times": ["r²SCAN relaxation and search for lower states of the perfect supercell, in the DFT code (256 atoms): 874 s on 32 vCPUs (Intel Xeon).", "r²SCAN relaxation, in the DFT code, 4 runs (256 atoms): 510 to 746 s each on 32 vCPUs (AMD EPYC 9755).", "HSE06 relaxation and search for lower states of the perfect supercell, in the DFT code (256 atoms): 171 s on one H100.", "HSE06 relaxation and search for lower states, in the DFT code, 3 runs (256 atoms): 183 to 228 s each on one H100.", "HSE06 relaxations and searches for lower states under strain of the perfect supercell, in the DFT code, 7 runs (256 atoms): 313 to 651 s each on one H100.", "HSE06 relaxations and searches for lower states under strain, in the DFT code, 3 runs (256 atoms): 1,303 to 1,464 s each on one H100.", "DD-r²SCAN relaxation and search for lower states of the perfect supercell, in the DFT code (256 atoms): 246 s on one H100.", "DD-r²SCAN relaxation and search for lower states, in the DFT code, 3 runs (256 atoms): 294 to 327 s each on one H100.", "r²SCAN relaxation and search for lower states, in the DFT code, 3 runs (256 atoms): 834 to 2,486 s each on 32 vCPUs (AMD EPYC 9755)."]}